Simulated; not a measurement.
{"formula": "PbTiO3", "space_group": "C2/c", "property": "point defect", "of": {"defect": "Tl on Pb's site"}, "method": {"name": "r²SCAN supercell at one k-point, searched from several starting structures in PBEsol, corrected for its size, and set against HSE06's band edges", "program": "VASP 6.6.1, with our DFT code for the band edges and the permittivity, and pydefect 0.10.1 for the correction", "known_error": "Twenty-four acceptors' levels were 0.26 eV from measured ones on average, and mostly too deep; formation energies were 0.5 eV off for Schottky and Frenkel pairs, nearly all in halides, and a like calculation of neutral oxygen vacancies was 0.8 eV off."}, "notes": ["Charges from +1 to −1 were calculated, in a supercell of 60 atoms whose images lie 9.5 Å apart. There, at one mean-value k-point, away from Γ, VASP relaxed eight defect structures with PBEsol, and then, with r²SCAN, the best at each charge that the defect held. A relaxation stops, often at its first step in the second functional, once it is predicted to gain under 4 meV more in the first or 8 meV in the second, and that gain is counted. One that runs out of steps may have up to 50 meV left. The size correction (after Kumagai and Oba) uses a static permittivity of 22 to 56 by axis.", "Spin–orbit coupling is left out, and could move a level in the 6p shell of Tl by half an eV or more, though hardly one in its 6s shell.", "Only the nearest neighbours are listed, so longer bonds may be left out. In such a compound of Pb and Ti, HSE06's gap may be too wide as well as too narrow, and the levels' depths err with it. The edges' error also passes into the formation energies of charged states, and of those with a shallow or localised carrier.", "The remaining notes are on the crystal's structure and ground state.", "In a wide-gap oxide of Ti, V, Nb, Ta, Mo or W, the gap in r²SCAN is typically 0 to 15% below the measured edge of absorption, by our tests."], "caution": "The crystal's structure or ground state is in some doubt; see the notes after the results.", "structure": {"cell": {"a": 10.282, "b": 11.968, "c": 5.163, "beta": 88.39}, "sites": [["Pb", "8f", 0.1973, 0.1523, 0.2499], ["Ti", "4e", 0, 0.4304, 0.25], ["Ti", "4e", 0, 0.6977, 0.25], ["O", "8f", 0.0962, 0.4388, 0.9158], ["O", "8f", 0.102, 0.323, 0.4198], ["O", "8f", 0.1381, 0.2159, 0.8516]], "relaxed_in": "r²SCAN", "starting_structure": "a calculated one from the Alexandria database"}, "values": {"host_band_gap_eV": 3.85, "stable_charges": [1, -1], "transition_levels": [{"charges": "+1/-1", "above_valence_band_eV": 0.99, "below_conduction_band_eV": 2.86}], "formation_energy_with_fermi_level_at_valence_band_top_eV": {"+1": -0.02, "-1": 1.96}, "formation_energy_with_fermi_level_in_mid_gap_eV": 0.04, "growth_for_these_energies": {"favours_the_defect": "most", "chemical_potentials_from_elements_at_0_K_eV": {"Tl": -0.63, "Pb": -1.4}, "in_equilibrium_with": ["the phases into which the crystal would decompose, in its place", "O₂ gas at 1000 K and 1 bar", "solid PbO from the Materials Project", "solid PbTi₃O₇ from the Materials Project", "solid Tl₂TiO₃ from the Materials Project"]}}, "ground_state": {"method": "r²SCAN", "program": "our DFT code", "energy_above_hull_meV_per_atom": 44, "magnetic_order": "none"}, "notes_on_the_results": {"notes": ["Aligned by the mean electrostatic potential, HSE06's valence-band top lies 0.45 eV below r²SCAN's, and its conduction-band bottom 0.42 eV above r²SCAN's, whose gap is 2.99 eV with the supercell's settings. These values leave out spin–orbit coupling, which narrows the ground state's gap by 0.09 eV. Unless it is said below, a deep level stays put while those edges move, so its depth changes by that edge's shift.", "The level (+1/−1) takes more than one electron at once (negative U), and there the charge 0 lies 0.16 eV higher with its hole self-trapped (and its self-interaction taken out).", "At a charge of −1, it has 4 O at 2.50 to 3.00 Å, where Pb had 5 O at 2.29 to 2.73 Å (of which 1 O is now 3.23 Å away), and lies 0.5 Å off the site. At a charge of +1, it has 5 O at 2.19 to 2.40 Å, where Pb had 5 O at 2.29 to 2.73 Å, and lies 0.5 Å off the site.", "These energies put the crystal 17 meV per atom above its competing phases of other formulas, which is within the functional's error, so it is taken as level with them, which narrows the chemical potentials' range or fixes them.", "The following capture's numbers are only for information, and aren't settled, since one of its two states is never stable. At a charge of 0 the defect can capture an electron from the conduction-band bottom, which frees 3.02 eV. The atoms then move, by 8.9 amu^½ Å in mass-weighted distance, and give 1.19 eV to phonons, so the emission peaks at 1.83 eV. Of that relaxation, 0.34 eV is the correction for the cell's size, mostly for the ions' polarisation beyond it. The motion and its forces are only those within the cell. By the forces that set off that motion, the phonons' mean energy is 45 meV, and so the Huang–Rhys factor is 26. That makes the band 0.54 eV wide at half its height in the cold, and 0.65 eV at 300 K. The two states' parabolas cross 0.70 eV up, which is the classical barrier to capture without light. Any error in HSE06's gap passes into these energies. This capture is at the level (0/−1), 0.83 eV above the valence-band top and 3.02 eV below the conduction-band bottom. That isn't among the levels above, since the state at a charge of 0 misses being stable by 0.16 eV where it comes nearest. In that state the hole traps itself. 41% of its orbital is on one Tl, with 28% in all on three O nearby. The Tl's 2 bonds to O, of 2.50 to 2.62 Å, shorten by between 0.15 and 0.24 Å. The angle between those two bonds opens from 87° to 96°.", "With the Fermi level at the valence-band top, the formation energy is 1.13 eV at a charge of 0. By these runs that charge is never stable.", "O₂ is taken as no richer than at 1000 K and 1 bar, and all else is at 0 K. With the Fermi level less than 0.02 eV above the valence-band top, or less than 1.89 eV below the conduction-band bottom, its energy is below zero, so it would form until it had pushed the Fermi level back.", "The remaining notes are on the crystal's structure and ground state.", "The crystal's relaxation moved far from the starting structure.", "The crystal lies 44 meV per atom above another structure of this formula, a measured one (COD 2107521) in space group P4mm."]}, "run_times": {"this_property": ["Our DFT code, r²SCAN single point (20 atoms, 30 k-points): 6 s on 4 vCPUs (AMD EPYC).", "Our DFT code, HSE06 single point with band energies (20 atoms, 16 k-points, bands at 3 k-points): 80 s on 16 vCPUs (Intel Xeon).", "Our DFT code, r²SCAN single point with band energies (20 atoms, 54 k-points, bands at 4 k-points): 16 s on 4 vCPUs (Intel Xeon).", "Our DFT code, r²SCAN DFPT Γ-point phonons, permittivity and Born charges with their ground state (20 atoms, 30 k-points, further k-points of its own for the field's response): 29 s on 16 vCPUs (AMD EPYC).", "pydefect, finite-size charge corrections, 14 runs: 2 to 3 s each on 4 vCPUs (AMD EPYC), summing to 32 s.", "Its runs, timed or not, include those on the perfect crystal, and any on an element, but not those behind its hull of competing phases."]}}